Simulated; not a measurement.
{"formula": "MnGeO", "space_group": "P1", "property": "relaxed structure and formation energy", "method": {"name": "r²SCAN", "program": "dft", "known_error": "On oxides and halides in our tests, it missed measured formation enthalpies by 0.07 eV per atom and volumes by 1% on average. Its competing phases and elements may have used any of our builds. Put on one zero, their energies agreed within 0.13 meV per atom in nine of ten, but about one magnetic run in fifty ended in another state."}, "notes": ["A learned potential took the relaxation's first steps, and DFT finished it. No distortion of lower symmetry was looked for, except any that an order of spins or orbitals brings, so the crystal may be unstable against one.", "The hull is built from a list of measured and predicted phases of these elements, in the same method. Most of those were relaxed by a learned potential and then loosely by DFT, which in a few left the potential's cell as it was.", "In our tests the cohesive energies of 22 transition metals missed by 0.4 eV per atom on average, and a compound carries its elements' errors in proportion.", "The states at the Fermi level are averaged over about 0.1 eV.", "A label such as Mn1 counts that element's sites, in the structure's order.", "Without a U, r²SCAN can turn an insulating oxide or halide with moments into a metal.", "r²SCAN can give a metal moments that are too large, or that the real one lacks, and can choose the wrong order.", "r²SCAN's large moments on Mn made several metals' volumes over 5% too large in our tests."], "caution": "Some of these results are doubtful; see the notes after them.", "structure": {"cell": {"a": 2.945, "b": 5.106, "c": 6.546, "alpha": 112.67, "beta": 99.1, "gamma": 91.04}, "sites": [["Mn", "1a", 0, 0, 0], ["Mn", "1a", 0.3852, 0.3589, 0.7649], ["Ge", "1a", 0.3426, 0.6729, 0.4607], ["Ge", "1a", 0.6706, 0.1334, 0.3837], ["O", "1a", 0.4252, 0.7816, 0.7818], ["O", "1a", 0.9596, 0.3628, 0.9523]], "relaxed_in": "r²SCAN", "before_relaxation": {"source": "a calculated one from the Alexandria database", "space_group": "Pm", "cell": {"a": 5.252, "b": 3.157, "c": 6.675, "beta": 112.62}, "sites": [["Mn", "1a", 0, 0, 0], ["Mn", "1b", 0.4054, 0.5, 0.7895], ["Ge", "1a", 0.1511, 0, 0.4298], ["Ge", "1a", 0.599, 0, 0.3176], ["O", "1a", 0.4116, 0, 0.0073], ["O", "1b", 0.8084, 0.5, 0.8356]]}}, "values": {"formation_energy_eV_per_atom": -0.983, "energy_above_hull_meV_per_atom": 291, "cohesive_energy_eV_per_atom": 4.3, "band_gap_eV": 0.0, "states_at_fermi_level_per_eV_per_atom": 0.19, "unenhanced_sommerfeld_coefficient_mJ_per_K2_per_mol_of_atoms": 0.46, "density_g_per_cm3": 5.34, "volume_Å3_per_atom": 14.89, "magnetic_order": "antiferromagnetic", "kind_of_order_is_decided_in_this_method": false, "net_moment_μB_per_formula_unit": 0.0, "dimensions_of_bonding": 3, "is_polar": true, "nearest_neighbours_Å": {"Mn–O": 1.88, "Ge–O": 1.93, "Mn–Ge": 2.6}, "neighbours": {"Mn1": "3 O (1 at 2.00, 1 at 2.02 and 1 at 2.06 Å), 2 Ge at 2.68 and 2.78 Å and 2 Mn at 2.95 Å", "Mn2": "3 O (1 at 1.88, 1 at 1.92 and 1 at 2.12 Å), 2 Ge at 2.60 and 2.83 Å and 2 Mn at 2.95 Å", "Ge1": "1 O at 1.93 Å and 2 Ge at 2.77 and 2.82 Å", "Ge2": "4 Mn at 2.60 to 2.83 Å and 4 Ge (1 at 2.77, 1 at 2.82 and 2 at 2.95 Å)", "O1": "1 Ge at 1.93 Å and 3 Mn (1 at 2.02, 1 at 2.06 and 1 at 2.12 Å)", "O2": "3 Mn (1 at 1.88, 1 at 1.92 and 1 at 2.00 Å)"}, "lowest_mixture_of_other_formulas": [{"formula": "MnO", "space_group": "I-4m2", "share_of_atoms": 0.667, "formation_energy_eV_per_atom": -1.911, "structure_is_from": "our own calculations"}, {"formula": "Ge", "share_of_atoms": 0.333}], "energy_above_that_mixture_meV_per_atom": 291}, "notes_on_the_results": {"notes": ["The crystal's relaxation began in space group Pm with 6 atoms in the primitive cell, and didn't keep that symmetry.", "Through its 3 O, each Mn shares corners with 6 Mn (Mn–O–Mn 92 to 111°). That count leaves out Ge.", "The formation energy is relative to antiferromagnetic δ-Mn (lower in r²SCAN than its usual form), diamond Ge and O₂ molecules.", "Another structure of this formula, one from Alexandria in space group Imm2, lies 10 meV per atom below the crystal. That structure has a formation energy of −0.993 eV per atom and 14.3 Å³ per atom, and is listed with 6 atoms in its primitive cell. On its own mesh of k-points, that structure's gap is zero in r²SCAN (a full calculation may find another magnetic order, and a gap that differs by about 1 eV).", "The MnO in the mixture lies 37 meV per atom below its usual form, which is in space group Fm-3m (COD 9006658).", "The magnetic order is undecided, since the lowest states are too close to rank with confidence.", "It has no gap, as the valence and conduction bands overlap, by at least 0.47 eV."]}, "run_times": {"relaxation_and_ground_state": ["The learned potential PET-OMat, first guess at the structure, which DFT may not use (6 atoms): 8 s on 4 vCPUs (Intel Xeon).", "r²SCAN single point, 18 runs (spin-polarised): from 22 s (6 atoms, 96 k-points) to 49 s (12 atoms, 4×4×4 k-mesh) on 4 vCPUs (Intel Xeon), summing to 11 min.", "r²SCAN single point, 28 runs (spin-polarised): from 5 s (12 atoms, 180 k-points, light settings) to 88 s (12 atoms, 567 k-points) on 16 vCPUs, summing to 10 min.", "r²SCAN relaxation, 21 runs (spin-polarised): from 29 s (12 atoms, 216 k-points, 11 steps) to 7.8 min (24 atoms, 96 k-points, 18 steps) on 16 vCPUs, summing to 37 min.", "r²SCAN single point with band energies, 3 runs (12 atoms, 567 k-points, spin-polarised): from 44 s (bands at 654 k-points) to 80 s (bands at 90 k-points) on 16 vCPUs, summing to 3.2 min.", "Together these used 14 vCPU-hours."]}}